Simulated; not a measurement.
{"formula": "Sr4AgF10", "space_group": "R-3m", "property": "surface energy and band edges", "of": {"face": "(0 1 -1 8)", "terminations": ["F, with F at 0.61 Å, Ag at 0.70 Å and Sr at 1.20 Å beneath it as cut", "F, with Sr at 0.59 Å, F at 0.69 Å and F at 1.18 Å beneath it as cut"]}, "method": {"name": "r²SCAN on a slab", "program": "dft"}, "notes": ["The cut isn't flat, but goes round some atoms.", "The cut breaks 11.8 Sr–F (2.36 to 2.52 Å) and 3.9 Ag–F (2.13 to 2.45 Å) bonds per nm², for the two new faces together.", "The slab's two sides differ, so its energy and stress are their means, and any pair of numbers is in the order of the terminations.", "The slab is bare and stoichiometric. A learned potential (PET-OMat) chose its cut.", "The remaining notes are on the crystal's structure and ground state.", "r²SCAN can choose the wrong magnetic order, or give one to a crystal that really has none."], "caution": "Some of these results are doubtful; see the notes after them.", "structure": {"cell": {"a": 4.109, "c": 47.955}, "sites": [["Ag", "3a", 0, 0, 0], ["Sr", "6c", 0, 0, 0.2014], ["Sr", "6c", 0, 0, 0.3954], ["F", "6c", 0, 0, 0.0443], ["F", "6c", 0, 0, 0.1492], ["F", "6c", 0, 0, 0.2538], ["F", "6c", 0, 0, 0.3462], ["F", "6c", 0, 0, 0.4481]], "relaxed_in": "r²SCAN", "starting_structure": "a calculated one from the Alexandria database", "slab": {"atoms": 90, "thickness_A": 18.4, "surface_cell": {"a": 4.11, "b": 18.59, "gamma": 90.0}}}, "values": {"mean_surface_energy_J_per_m2": null, "ionisation_energy_eV": null, "electron_affinity_eV": null}, "ground_state": {"method": "r²SCAN", "program": "dft", "energy_above_hull_meV_per_atom": 47, "magnetic_order": "ferromagnetic", "kind_of_order_is_decided_in_this_method": false}, "notes_on_the_results": {"notes": ["As cut, the slab seems to have an electric field inside, from a polar cut or from charge that passes between its sides, and it wasn't relaxed. Another termination of this face needn't have one. Such a field tilts a slab's levels, and makes its energy depend on its thickness. So its figures are unreliable, and none is given as a value.", "The remaining notes are on the crystal's structure and ground state.", "The magnetic order is undecided, since the lowest states are too close to rank with confidence.", "Without a U, the gap in r²SCAN of a compound with moments on an open d shell can be several times too narrow."], "on_the_method": {"known_error": "None applies, since it gives no value."}}, "run_times": {"this_property": ["The learned potential PET-OMat, first guess at the structure, which DFT may not use (15 atoms): 12 s on 4 vCPUs (AMD EPYC).", "The learned potential PET-OMat, screening and relaxations of candidate slabs, 5 runs: from 73 s (at most 96 atoms, 1 face) to 6.9 min (at most 96 atoms, 13 faces) on 16 vCPUs (AMD EPYC), summing to 16 min.", "r²SCAN relaxation in a fixed cell, 10 runs (spin-polarised, cell with vacuum): from 78 s (60 atoms, 12 k-points, 6 steps) to 27 min (90 atoms, 27 k-points, 17 steps) on 16 vCPUs, summing to 66 min.", "r²SCAN single point, 15 runs (spin-polarised): from 17 s (15 atoms, 154 k-points) to 23 min (90 atoms, 56 k-points, cell with vacuum) on 16 vCPUs, summing to 76 min.", "r²SCAN single point (15 atoms, 154 k-points, spin-polarised): 70 s on 4 vCPUs (Intel Xeon).", "r²SCAN single point with band energies, 2 runs (90 atoms, spin-polarised, cell with vacuum): 4.2 min (14 k-points, bands at 24 k-points) and 13 min (42 k-points, bands at 15 k-points) on 16 vCPUs (AMD EPYC).", "r²SCAN single point with band energies, 2 runs (15 atoms, bands at 1 k-point, spin-polarised): 17 s (49 k-points) and 21 s (100 k-points) on 4 vCPUs (Intel Xeon).", "HSE06 single point with band energies (15 atoms, 49 k-points, bands at 2 k-points, spin-polarised): 33 s on 16 vCPUs (AMD EPYC).", "HSE06 single point, 2 runs (60 atoms, spin-polarised, cell with vacuum): 5.5 min (4 k-points) and 8.3 min (10 k-points) on 16 vCPUs.", "Together these used 51 vCPU-hours.", "These runs were for 4 cuts of its faces together."]}}